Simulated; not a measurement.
{"formula": "BaSbBr", "space_group": "P2_1/m", "property": "lattice thermal conductivity", "of": {"temperature_K": 600}, "method": {"name": "the phonons' Boltzmann equation with three-phonon, four-phonon and isotope scattering but none by electrons, and wave-like tunnelling between branches, on forces from r²SCAN+rVV10", "program": "The DFT code, phono3py 4.13 and FourPhonon 1.3, with our own scripts for the force constants", "known_error": "In our tests near 300 K, some in PBEsol, crystals that were too anharmonic for this method or had imaginary modes came out at 0.3 to 4 times the measured value."}, "notes": ["The crystal is taken as perfectly ordered, and any mixing of its elements on one kind of site, as in a solid solution, would usually lower the conductivity, and greatly if their masses differ widely.", "The supercells' electrons are smeared by 0.2 eV, which weakens any anomaly that comes from the Fermi surface.", "Wavevectors q are in the reciprocal axes of the conventional cell.", "The values leave out spin–orbit coupling.", "The remaining notes are on the crystal's structure and ground state.", "The ground state's two gaps alone don't show whether spin–orbit coupling has inverted the bands."], "caution": "Some of these results are doubtful; see the notes after them.", "values": {"conductivity_W_per_m_K": null}, "structure": {"cell": {"a": 4.576, "b": 4.437, "c": 9.991, "beta": 91.29}, "sites": [["Ba", "2e", 0.2369, 0.25, 0.2785], ["Sb", "2e", 0.7094, 0.25, 0.004], ["Br", "2e", 0.2563, 0.25, 0.6182]], "relaxed_in": "r²SCAN+rVV10", "starting_structure": "a calculated one from the Alexandria database"}, "ground_state": {"method": "r²SCAN+rVV10", "program": "dft", "energy_above_hull_meV_per_atom": 0, "magnetic_order": "none"}, "notes_on_the_results": {"notes": ["The conductivity isn't settled, since in displacements as large as thermal motion's at 600 K the cubic forces are 32.6% of the harmonic ones, and we trust force constants of the lattice at rest only up to 30%. Its phonons' widths are on average 3.0% of their frequencies. The fitted force constants give no imaginary phonon.", "The solution itself came to 1.29 W/(m K), as a mean over directions. That and the figures below may be far off, and count as no values. In our tests, crystals that were too anharmonic mostly came out at 0.4 to 0.9 times their measured conductivities, but CuI at 4 times. The force constants were fitted to the forces in 244 randomly displaced supercells, without the long-range forces of Born charges, which need a gap.", "By direction, the solution came to 1.33 W/(m K) along a, 1.63 along b and 0.92 along c.", "In r²SCAN+rVV10 the crystal has no gap, or one of under 0.1 eV. Heat that electrons carry, which is most of a good metal's, is left out, and so is their scattering of phonons. In our test, InAs, InSb and black phosphorus, whose calculated gaps are under 0.1 eV, came within 13% of their measured conductivities. Cu, TiC and θ-TaN came within 15% of the lattice's part in published calculations that have that scattering, but W was 4 times as high. Al was about 2 to 3.5 times as high as published even without it. TiN, HfN, TaC and NbC, which were checked for their high values, were 4 to 9 times as high as published lattice parts.", "The heat capacity is 1.22 MJ/(m³ K). In displacements as large as classical thermal motion's, the cubic forces are 33% of the harmonic ones. The strongest bonds set that figure, which says little of a loosely held atom. Over all the modes, most of which carry little heat, the phonons' widths are on average 3.0% of their frequencies, and would be 1.7% without four-phonon scattering. Four-phonon collisions make 21% of the scattering of those that carry the heat.", "Half of the heat is carried by phonons below 52 cm⁻¹, and nine tenths below 96, in a spectrum that reaches 158. Half is carried by free paths of over 6.6 nm, in modes that hold 5.0% of the heat capacity. Half is carried by phonons that are faster than 1.6 km/s, and half by those that live longer than 4.0 ps. These medians follow whichever modes still carry the heat, so more scattering can raise them.", "By frequency, in steps of 20 cm⁻¹ from zero, the shares of the heat are 15, 21, 23, 21, 11 and 5%, with 3% above 120. By branch, counted from the lowest at each wavevector, the first 6 carry 23, 17, 21, 6, 7 and 5%, and the other 12 together 21%.", "These are the 8 modes with the largest shares of the heat on this mesh of 2,023 wavevectors, each with its number of equivalent wavevectors, its frequency, speed and lifetime, and their joint share: branch 3 at q = (0, 1/17, 0), ×2, 15 cm⁻¹, 3.4 km/s, 43 ps, 1.6%; branch 3 at q = (1/17, 0, 0), ×2, 14 cm⁻¹, 3.2 km/s, 38 ps, 1.1%; branch 3 at q = (0, 1/17, 1/7), ×4, 21 cm⁻¹, 3.2 km/s, 18 ps, 1.0%; branch 3 at q = (0, 0, 1/7), ×2, 16 cm⁻¹, 3.4 km/s, 24 ps, 1.0%; branch 1 at q = (1/17, 1/17, 0), ×4, 10 cm⁻¹, 1.6 km/s, 61 ps, 0.9%; branch 1 at q = (0, 0, 1/7), ×2, 8 cm⁻¹, 1.8 km/s, 75 ps, 0.8%; branch 1 at q = (1/17, 0, 0), ×2, 8 cm⁻¹, 1.9 km/s, 77 ps, 0.8%; branch 2 at q = (0, 0, 1/7), ×2, 9 cm⁻¹, 1.8 km/s, 64 ps, 0.7%. The modes nearest Γ also stand for the longer waves that the mesh misses, so their shares, and those of the lowest frequencies, depend on the mesh. The four-phonon rates are sampled at random, so the lifetime and share of a mode that is scattered mostly that way can be far off.", "It would be 41% higher without four-phonon scattering, the same with one isotope of each element, and 3% lower by relaxation times, which treat every collision as resisting the flow. Tunnelling between modes gives 9% of it, or 0.11 W/(m K), which is left out of the shares of the heat above. Our own correction for the longest sound waves, which phono3py's mesh samples poorly, gives 5% of the conductivity. In grains of 100 nm, whose walls scatter every phonon, it is 1.14 W/(m K), or 88% as much. That includes 0.11 W/(m K) of tunnelling, which was calculated again with the walls' scattering added to the modes' widths. Of the heat in those grains, tunnelling aside, half is carried below 56 cm⁻¹ and nine tenths below 98, and the lowest three branches carry 56%. With tunnelling, the conductivity within such a grain is 1.19 W/(m K) along a, 1.45 along b and 0.78 along c. Tunnelling isn't calculated again for the mean values without four-phonon scattering and with one isotope of each element, but is held at 0.11 W/(m K).", "By the fitted force constants, the lowest optical mode at Γ is 50 cm⁻¹, moving the atoms mostly along b, with 69% of its kinetic energy on Ba and 29% on Br; and the lowest mode of the waves that double the cell, at q = (0, 0, 1/2), is 24 cm⁻¹, moving the atoms mostly along b, with 53% of its kinetic energy on Sb, 35% on Ba and 12% on Br. Under 40 cm⁻¹ the fit can be off by tens of cm⁻¹, and can hide a weak instability. A mode can be low because its atoms are heavy, so these shares needn't show which atom is held most loosely.", "A separate calculation of its harmonic spectrum, by frozen waves, found no imaginary mode at its own wavevectors.", "The remaining notes are on the crystal's structure and ground state.", "The ground state's bands, in r²SCAN+rVV10, touch or overlap only slightly, and that functional can close a real gap."]}, "run_times": {"this_property": ["Drawing of randomly displaced supercells: 2 s on 4 vCPUs (Intel Xeon).", "r²SCAN+rVV10 single point, 248 runs: from 5 s (18 atoms, 36 k-points) to 1.9 min (30 atoms, 72 k-points) on 16 vCPUs, summing to 2.8 h.", "phono3py and FourPhonon, phonon Boltzmann transport with three-phonon scattering and randomly sampled four-phonon processes, after a fit of force constants to given forces (6 atoms, 2,023 three-phonon q-points): 6.1 min on 16 vCPUs (Intel Xeon).", "Together these used 47 vCPU-hours."]}}